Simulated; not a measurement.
{"formula": "YAu2In", "space_group": "P6_3/mmc", "property": "electric field gradients and quadrupole couplings", "method": {"name": "r²SCAN", "program": "dft", "known_error": "These runs use's own PAW data, which differ from the ground state's."}, "notes": ["The gradients are for atoms at rest. Vzz is the tensor's principal value of largest size. A coupling is the size of eQVzz/h, for the isotope's tabulated quadrupole moment Q (Stone, IAEA, INDC(NDS)-0833, 2021).", "Spin–orbit coupling is left out, which can move the gradients at and beside Au and In. In our tests it moved some heavy elements' by next to nothing, and Bi's in Bi₂Se₃ by over half."], "caution": "Some of these results are doubtful; see the notes after them.", "structure": {"cell": {"a": 4.718, "c": 9.012}, "sites": [["Y", "2c", "1/3", "2/3", 0.25], ["Au", "4f", "1/3", "2/3", 0.5921], ["In", "2a", 0, 0, 0]], "relaxed_in": "r²SCAN", "starting_structure": "a calculated one from the Open Quantum Materials Database"}, "values": {"sites": {"Y": {"Vzz_1e21_V_per_m2": -3.54, "asymmetry": 0.0}, "Au": {"Vzz_1e21_V_per_m2": -5.7, "asymmetry": 0.0, "Vzz_axis": "along c (along its bonds to Au and Y)", "isotope": "197Au", "quadrupole_coupling_size_MHz": 75.4, "highest_NQR_line_MHz": 37.7}, "In": {"Vzz_1e21_V_per_m2": 15.9, "asymmetry": 0.0, "isotope": "115In", "quadrupole_coupling_size_MHz": 297, "highest_NQR_line_MHz": 49.5}}}, "ground_state": {"method": "r²SCAN", "program": "dft", "energy_above_hull_meV_per_atom": 0, "magnetic_order": "none"}, "notes_on_the_results": {"notes": ["By Löwdin's projections in the DFT code, Au's d orbitals hold 9.62 electrons, and dxy + dx²−y² − (dxz + dyz)/2 − dz² is 0.00, with z along the axis of Vzz. These counts move charge from anions to cations, so they compare only between sites with like neighbours, and to about 0.03 electron. A positive imbalance makes Vzz more positive, but uneven p orbitals, which aren't counted, often outweigh it.", "The gradient at Au is less sure than the known error says. Those of linear gold(I) were 11 to 38% too small, and those of square-planar gold(III) up to 1.9 mm/s off, most of all where the measured one is near zero.", "At Y and In, a coarser mesh of k-points may change the gradient by up to a quarter, or by 0.04 × 10²¹ V/m² where it is small."]}, "run_times": {"this_property": ["r²SCAN single point with electric field gradients (8 atoms, 2,601 k-points): 80 s on 4 vCPUs (Intel Xeon).", "r²SCAN single point with electric field gradients on a coarser k-mesh as a check (8 atoms, 1,372 k-points): 20 s on 4 vCPUs (Intel Xeon).", "r²SCAN single point (8 atoms, 726 k-points): 29 s on 4 vCPUs (Intel Xeon).", "Together these used 8.6 vCPU-minutes."]}}